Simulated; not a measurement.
{"material": "amorphous Si₉₂C₈ at 2.266 g/cm³", "family": "covalent amorphous films", "design": {"base": "Si", "second": "C", "second_percent": 8, "third": null, "third_percent": 0, "fourth": null, "fourth_percent": 0, "packing": 96}, "nominal_atomic_percent": {"C": 8.0, "Si": 92.0}, "method": "One cell of this glass, which learned potentials quenched from the melt and DFT then relaxed. One cell's values scatter about the glass's. Springs hindered gas molecules from forming while it was hot, and where there is Si they also hinder any O from bonding to C or H. The density is an input. So fast a quench leaves far more dangling bonds than a real film has, and the composition may really crystallise or unmix. VASP then calculated the cells in r²SCAN+rVV10 at one k-point, without spin. A cell counts as relaxed if no force is over 0.15 eV/Å. A learned potential proposes how the ions follow a strain or a field, and directions in which it slides are pinned. That can leave one cell's modulus a fifth too high. The moduli are Voigt's averages, an upper bound. Neighbours are counted within 0.4 Å of the sum of their covalent radii but not across four-membered rings, and their means are over the atoms other than hydrogen. The mean bond length averages each kind of bond's median, and leaves out bonds to hydrogen. The formation energy is from the elements' crystals and molecules, whose runs had their own cutoff and k-meshes, with no correction. The electrons' responses are plain r²SCAN's. The spectrum is of independent electrons on a finer mesh, with the empty bands raised by HSE06's shift. The index is at 633 nm, from ε∞ in a finite field, with that spectrum's dispersion. A defect's absorption can pull a cell's index below √ε∞.", "check_against_measurements": {"summary": "Against measurements on deposited films, at their measured densities, this method's mean error, and its root-mean-square error in a change, were: Young's modulus 15% high and 31% (9 cases, and 4 with no value); index 31% high and 76% (10 cases, and 7 with no value); dielectric constant κ 4% low and 23% (13 cases, and 1 with no value). Over amorphous materials of all sorts, they were 1% high and 2% for 50 bond lengths, and 1% high and 13% for 53 coordination numbers. The index did no better than predicting no change. No formation energy or thermal conductivity was compared.", "properties": {"Young's modulus": {"bar": "missed, with an error in a change of 31%, against a bar of 22% and 143% for predicting no change", "least_change_taken_as_resolved": "37%"}, "dielectric constant κ": {"bar": "missed, with an error in a change of 23%, against a bar of 15% and 40% for predicting no change", "least_change_taken_as_resolved": "27%"}, "mean bond length": {"bar": "missed, with an error in a change of 2.7% among films, against a bar of 2% and 22% for predicting no change", "least_change_taken_as_resolved": "4%"}, "mean coordination number": {"bar": "missed, with an error in a change of 13% (15% among films), against a bar of 10% and 69% for predicting no change", "least_change_taken_as_resolved": "17%"}}, "failed": {"refractive index": "an error in a change of 76%, against a bar of 3.5% and 18% for predicting no change"}}, "atoms_in_the_cell": {"C": 8, "Si": 92}, "density_g_per_cm3": 2.266, "youngs_modulus_gpa": 129.792, "mean_coordination": 3.98, "mean_bond_length_angstrom": 2.295, "formation_energy_ev_per_atom": 0.25, "pressure_gpa": -1.502, "static_dielectric_constant": 13.992, "refractive_index": 4.151, "bulk_modulus_gpa": 82.38, "shear_modulus_gpa": 52.445, "electronic_dielectric_constant": 12.953, "hse06_gap_between_levels_at_gamma_ev": 1.021, "failures": [], "structure_from_the_learned_potential": {"cubic_cell_side_angstrom": 12.523, "positions_angstrom": {"C": [[3.516, 12.123, 8.868], [2.866, 2.112, 7.611], [0.234, 11.748, 3.696], [3.727, 4.017, 5.771], [0.765, 0.117, 6.713], [3.169, 11.718, 4.333], [1.859, 1.843, 4.497], [0.811, 1.013, 9.658]], "Si": [[1.907, 3.683, 8.11], [4.526, 0.087, 5.352], [4.741, 2.206, 8.382], [5.596, 7.461, 2.055], [7.654, 4.464, 7.025], [7.491, 3.79, 10.704], [0.017, 2.544, 8.862], [9.546, 2.734, 11.159], [9.076, 8.64, 1.054], [8.007, 4.973, 3.46], [3.51, 4.084, 2.493], [2.117, 9.453, 10.84], [0.533, 3.073, 5.012], [12.005, 3.475, 1.13], [3.236, 12.351, 2.509], [5.247, 9.149, 10.394], [7.086, 3.487, 4.95], [1.696, 5.632, 2.977], [1.648, 7.307, 1.371], [10.181, 11.523, 5.852], [10.743, 7.134, 1.649], [2.946, 9.85, 3.971], [1.448, 0.038, 4.89], [11.063, 5.586, 8.551], [3.293, 2.165, 5.755], [4.902, 4.24, 4.341], [6.687, 11.16, 2.388], [2.657, 8.869, 7.617], [10.881, 11.873, 3.6], [12.203, 4.406, 3.268], [12.338, 8.213, 5.412], [5.922, 7.604, 5.685], [7.428, 10.081, 10.234], [12.307, 6.875, 12.405], [6.144, 2.863, 12.475], [3.513, 10.303, 9.196], [12.466, 8.68, 2.049], [11.199, 8.276, 10.824], [12.058, 1.732, 6.682], [9.738, 2.998, 0.955], [1.949, 4.692, 6.024], [1.934, 1.628, 11.143], [4.342, 4.32, 0.317], [11.287, 3.952, 10.18], [7.303, 6.212, 10.956], [3.604, 8.273, 5.574], [6.036, 6.188, 3.902], [9.501, 1.211, 2.554], [4.035, 0.863, 10.244], [5.465, 6.818, 9.672], [2.497, 2.027, 2.696], [9.658, 0.595, 10.232], [6.192, 5.878, 0.444], [3.946, 9.719, 12.358], [8.223, 1.516, 4.531], [8.437, 0.878, 8.271], [7.647, 4.132, 1.339], [7.959, 8.618, 4.945], [12.424, 10.289, 10.968], [0.571, 9.865, 3.911], [12.289, 7.48, 8.947], [11.906, 12.227, 9.688], [3.561, 8.596, 1.844], [4.447, 4.501, 7.46], [8.781, 8.252, 11.196], [1.988, 0.564, 8.185], [7.165, 11.358, 8.113], [2.509, 4.036, 11.267], [4.993, 12.386, 7.679], [10.253, 5.776, 3.483], [8.444, 12.123, 1.213], [7.336, 8.911, 2.61], [10.065, 7.291, 5.268], [2.079, 7.417, 9.424], [12.028, 11.372, 7.387], [10.157, 10.664, 1.623], [5.759, 0.604, 11.851], [0.942, 1.639, 0.92], [0.278, 4.703, 11.812], [0.949, 12.046, 1.937], [1.784, 6.795, 5.045], [0.323, 9.167, 7.432], [7.982, 10.714, 5.973], [9.683, 5.616, 6.862], [9.732, 1.202, 6.343], [6.077, 6.168, 7.484], [3.35, 5.42, 9.521], [7.121, 2.817, 8.604], [6.733, 12.182, 4.539], [7.882, 12.082, 11.463], [4.854, 11.638, 0.945], [12.254, 10.557, 0.692]]}}, "structure_relaxed_by_dft": {"cubic_cell_side_angstrom": 12.523, "positions_angstrom": {"C": [[3.514, 12.134, 8.861], [2.831, 2.151, 7.61], [0.228, 11.751, 3.694], [3.744, 4.027, 5.788], [0.775, 0.121, 6.708], [3.176, 11.729, 4.325], [1.866, 1.851, 4.481], [0.806, 1.012, 9.67]], "Si": [[1.883, 3.72, 8.126], [4.536, 0.106, 5.35], [4.781, 2.232, 8.414], [5.591, 7.46, 2.046], [7.648, 4.473, 7.024], [7.482, 3.8, 10.72], [0.008, 2.54, 8.849], [9.537, 2.74, 11.163], [9.067, 8.637, 1.055], [8.017, 4.988, 3.452], [3.524, 4.093, 2.503], [2.11, 9.434, 10.855], [0.531, 3.087, 4.994], [11.999, 3.456, 1.115], [3.232, 12.353, 2.486], [5.224, 9.161, 10.374], [7.095, 3.493, 4.931], [1.692, 5.638, 2.968], [1.663, 7.299, 1.341], [10.181, 11.495, 5.848], [10.741, 7.146, 1.649], [2.953, 9.854, 3.982], [1.448, 0.048, 4.882], [11.04, 5.594, 8.562], [3.285, 2.178, 5.757], [4.918, 4.25, 4.353], [6.678, 11.166, 2.385], [2.655, 8.853, 7.635], [10.87, 11.859, 3.605], [12.201, 4.394, 3.246], [12.325, 8.219, 5.412], [5.903, 7.604, 5.677], [7.413, 10.089, 10.236], [12.293, 6.848, 12.413], [6.139, 2.853, 12.49], [3.477, 10.315, 9.194], [12.49, 8.667, 2.064], [11.204, 8.257, 10.832], [12.049, 1.745, 6.667], [9.729, 2.99, 0.952], [1.922, 4.696, 6.031], [1.944, 1.633, 11.163], [4.338, 4.321, 0.324], [11.285, 3.942, 10.173], [7.32, 6.223, 10.958], [3.599, 8.282, 5.581], [6.037, 6.193, 3.898], [9.52, 1.203, 2.557], [4.04, 0.883, 10.246], [5.484, 6.839, 9.666], [2.517, 2.041, 2.681], [9.665, 0.605, 10.225], [6.193, 5.877, 0.437], [3.945, 9.687, 12.366], [8.238, 1.526, 4.527], [8.455, 0.887, 8.257], [7.629, 4.115, 1.347], [7.947, 8.619, 4.938], [12.426, 10.275, 10.984], [0.586, 9.857, 3.918], [12.311, 7.465, 8.956], [11.899, 12.21, 9.702], [3.56, 8.598, 1.87], [4.478, 4.482, 7.486], [8.783, 8.261, 11.192], [1.985, 0.586, 8.185], [7.146, 11.377, 8.109], [2.506, 4.024, 11.283], [4.989, 12.427, 7.666], [10.262, 5.773, 3.464], [8.438, 12.137, 1.208], [7.328, 8.916, 2.61], [10.047, 7.272, 5.264], [2.09, 7.384, 9.457], [12.027, 11.369, 7.392], [10.129, 10.656, 1.627], [5.777, 0.6, 11.829], [0.942, 1.631, 0.928], [0.28, 4.687, 11.807], [0.939, 12.029, 1.922], [1.781, 6.79, 5.032], [0.32, 9.16, 7.437], [7.982, 10.713, 5.979], [9.715, 5.55, 6.84], [9.753, 1.189, 6.328], [6.074, 6.191, 7.483], [3.371, 5.379, 9.541], [7.141, 2.818, 8.616], [6.741, 12.192, 4.542], [7.899, 12.08, 11.456], [4.846, 11.637, 0.92], [12.236, 10.533, 0.703]]}}, "run_times": ["melt and quenches on learned NEPs in LAMMPS, and an anneal on PET-MAD-S 1.6, 6 runs (100 atoms): 3,379 to 3,872 s each on 4 vCPUs (AMD EPYC).", "r²SCAN+rVV10 relaxation in VASP, 6 runs (100 atoms): 484 to 2,617 s each on 16 vCPUs (AMD EPYC).", "r²SCAN response to a field in VASP, 3 runs (100 atoms): 2,167 to 4,077 s each on 16 vCPUs (AMD EPYC).", "r²SCAN+rVV10 force constants in VASP, 3 runs (100 atoms): 469 to 745 s each on 16 vCPUs (AMD EPYC, Intel Xeon).", "r²SCAN+rVV10 elastic constants in VASP, 6 runs (100 atoms): 928 to 2,347 s each on 16 vCPUs (AMD EPYC).", "HSE06 levels in VASP, 4 runs (100 atoms): 104 to 173 s each on 16 vCPUs (AMD EPYC).", "r²SCAN optical spectrum in VASP, 4 runs (100 atoms): 641 to 985 s each on 16 vCPUs (AMD EPYC).", "r²SCAN response to a field in VASP, with no result: 256 s on 16 vCPUs (AMD EPYC)."]}